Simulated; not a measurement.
{"formula": "BaCo2O4", "space_group": "Pmmn", "property": "spin–orbit splittings at the band edges", "method": {"name": "r²SCAN with spin–orbit coupling", "program": "dft", "known_error": "In our tests on 11 semiconductors with no atom heavier than tellurium, r²SCAN's split-off energies were typically 5% under the measured ones (in Carrier and Wei, arXiv:cond-mat/0403409), while its gaps are usually too narrow, and its spin splittings have had only one test against measurement (Sakano et al., arXiv:1205.3005)."}, "notes": ["The bands, and so the gap, were made self-consistent with spin–orbit coupling, with no atom moved.", "The crystal has an inversion, which with time reversal keeps every level twofold, so no band's spins are split.", "Coordinates of k are in the reciprocal axes of the conventional cell.", "The remaining notes are on the crystal's structure and ground state.", "In a compound of low-spin Fe, Co or Ni without moments, the gap in r²SCAN+U can be too wide as well as too narrow."], "values": {"r²SCAN_gap_without_the_coupling_eV": 1.68, "r²SCAN_gap_with_the_coupling_eV": 1.67, "valence_top_at": "near k = (0.35, 0.02, 0.15)", "conduction_bottom_at": "Γ", "valence_spin_splitting_meV": 0, "valence_spin_splitting_coefficient_α_eV_Å": 0, "conduction_spin_splitting_meV": 0, "conduction_spin_splitting_coefficient_α_eV_Å": 0}, "structure": {"origin_choice": 2, "cell": {"a": 5.736, "b": 12.08, "c": 4.984}, "sites": [["Ba", "2a", 0.25, 0.25, 0.1276], ["Ba", "2b", 0.25, 0.75, 0.4452], ["Co", "4c", 0, 0, 0], ["Co", "4e", 0.25, 0.0022, 0.4993], ["O", "4e", 0.25, 0.0822, 0.8263], ["O", "4e", 0.25, 0.579, 0.1616], ["O", "8g", 0.0021, 0.583, 0.666]], "relaxed_in": "r²SCAN+U (U = 2.3 eV on Co)", "starting_structure": "a guess, made by putting other elements into another crystal's structure, and relaxing or resizing it with learned potentials"}, "ground_state": {"method": "r²SCAN+U", "program": "dft", "energy_above_hull_meV_per_atom": 14, "magnetic_order": "none"}, "notes_on_the_results": {"notes": ["Without the coupling, neither edge is a threefold level that lies clear of the other bands, so no split-off energy is given."]}, "run_times": {"this_property": ["r²SCAN single point (28 atoms, 24 k-points): 19 s on 4 vCPUs (AMD EPYC).", "r²SCAN single point (28 atoms, 120 k-points): 14 s on 16 vCPUs (AMD EPYC).", "r²SCAN single point with band energies, 2 runs (28 atoms, 24 k-points): 20 s (bands at 43 k-points) and 26 s (bands at 71 k-points) on 16 vCPUs (AMD EPYC).", "r²SCAN single point with band energies (28 atoms, 24 k-points, bands at 17 k-points): 27 s on 4 vCPUs (AMD EPYC).", "r²SCAN+SOC single point with band energies (28 atoms, 24 k-points, with a search for the band edges over many further k-points): 36 s on 16 vCPUs (AMD EPYC).", "Together these used 29 vCPU-minutes."]}}